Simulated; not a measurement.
{"formula": "Ba5(AsO4)3S", "space_group": "P2_1/m", "property": "relaxed structure and formation energy", "method": {"name": "r²SCAN", "program": "dft", "known_error": "On oxides and halides in our tests, it missed measured formation enthalpies by 0.07 eV per atom and volumes by 1% on average. Its competing phases and elements may have used any of our builds. Put on one zero, their energies agreed within 0.13 meV per atom in nine of ten, but about one magnetic run in fifty ended in another state."}, "notes": ["A learned potential took the relaxation's first steps, and DFT finished it. No distortion of lower symmetry was looked for, except any that an order of spins or orbitals brings, so the crystal may be unstable against one.", "The hull is built from a list of measured and predicted phases of these elements, in the same method. Most of those were relaxed by a learned potential and then loosely by DFT, which in a few left the potential's cell as it was.", "A label such as Ba1 counts that element's sites, in the structure's order.", "Where the moments lie on non-metals, the gap in r²SCAN can be far narrower than a hybrid functional's.", "r²SCAN can choose the wrong magnetic order, or give one to a crystal that really has none."], "caution": "Some of these results are doubtful; see the notes after them.", "values": {"formation_energy_eV_per_atom": -2.409, "energy_above_hull_meV_per_atom": 64, "cohesive_energy_eV_per_atom": 5.07, "band_gap_eV": 0.56, "gap_is_direct": true, "least_direct_gap_eV": 0.56, "density_g_per_cm3": 4.99, "volume_Å3_per_atom": 18.01, "magnetic_order": "ferromagnetic", "kind_of_order_is_decided_in_this_method": false, "net_moment_μB_per_formula_unit": 1.0, "dimensions_of_bonding": 3, "is_polar": false, "nearest_neighbours_Å": {"As–O": 1.69, "Ba–O": 2.6, "O–S": 3.23}, "neighbours": {"Ba1, Ba2 and Ba3": "6 O at 2.60 to 3.11 Å and 2 S at 3.28 to 3.33 Å", "Ba4": "9 O at 2.72 to 3.17 Å", "As1, As2 and As3": "4 O at 1.69 to 1.70 Å [AsO₄ tetrahedron]", "O1": "1 As at 1.69 Å and 3 Ba (2 at 2.72 and 1 at 3.11 Å)", "O2, O3, O4, O5, O6, O7 and O9": "1 As at 1.69 to 1.70 Å and 3 Ba at 2.60 to 3.00 Å", "O8": "1 As at 1.70 Å and 3 Ba (1 at 2.69, 1 at 2.91 and 1 at 3.17 Å)", "S": "2 O at 3.23 Å and 6 Ba (2 at 3.28, 2 at 3.31 and 2 at 3.33 Å)"}, "shortest_distances_of_other_pairs_Å": {"Ba–As": 3.47, "Ba–Ba": 3.89}, "lowest_mixture_of_other_formulas": [{"formula": "Ba3(AsO4)2", "space_group": "R-3m", "share_of_atoms": 0.877, "formation_energy_eV_per_atom": -2.524, "structure_is_from": "the Materials Project"}, {"formula": "Ba9As4S15", "space_group": "R3m", "share_of_atoms": 0.056, "formation_energy_eV_per_atom": -1.694, "structure_is_by_analogy": true}, {"formula": "BaSO4", "space_group": "Pnma", "share_of_atoms": 0.048, "formation_energy_eV_per_atom": -2.453, "structure_is_from": "the Materials Project"}, {"formula": "BaS", "space_group": "Fm-3m", "share_of_atoms": 0.02, "formation_energy_eV_per_atom": -2.428, "structure_is_from": "the Materials Project"}], "energy_above_that_mixture_meV_per_atom": 64}, "structure": {"cell": {"a": 10.43, "b": 7.821, "c": 10.609, "beta": 119.07}, "sites": [["Ba", "2e", 0.0247, 0.25, 0.2625], ["Ba", "2e", 0.2499, 0.25, 0.9953], ["Ba", "2e", 0.7434, 0.25, 0.7518], ["Ba", "4f", 0.3314, 0.0015, 0.6669], ["As", "2e", 0.4113, 0.25, 0.3744], ["As", "2e", 0.6365, 0.25, 0.0321], ["As", "2e", 0.9629, 0.25, 0.5888], ["O", "2e", 0.1483, 0.25, 0.6664], ["O", "2e", 0.3367, 0.25, 0.485], ["O", "2e", 0.5202, 0.25, 0.8521], ["O", "2e", 0.5408, 0.25, 0.1239], ["O", "2e", 0.5971, 0.25, 0.4696], ["O", "2e", 0.8808, 0.25, 0.4055], ["O", "4f", 0.0985, 0.574, 0.3643], ["O", "4f", 0.2527, 0.5758, 0.9149], ["O", "4f", 0.361, 0.0753, 0.2667], ["S", "2a", 0, 0, 0]], "relaxed_in": "r²SCAN", "before_relaxation": {"source": "a calculated one from the Materials Project", "space_group": "P6_3/m", "cell": {"a": 10.815, "c": 7.854}, "sites": [["Ba", "4f", "1/3", "2/3", 0.0011], ["Ba", "6h", 0.0068, 0.2546, 0.25], ["As", "6h", 0.4104, 0.3771, 0.25], ["O", "6h", 0.1495, 0.6595, 0.25], ["O", "6h", 0.5283, 0.1241, 0.25], ["O", "12i", 0.0907, 0.3588, 0.5726], ["S", "2b", 0, 0, 0]]}}, "notes_on_the_results": {"notes": ["The crystal's relaxation began in space group P6_3/m with 42 atoms in the primitive cell, and didn't keep that symmetry.", "Through their 6 O and 2 S, Ba1 to Ba3 each share edges with 10 Ba and 1 As, and corners with 2 Ba and 4 As. Through its 9 O, Ba4 shares faces with 2 Ba, edges with 6 Ba and 3 As, and corners with 3 As. Through its 4 O, each As shares edges with 3 Ba, and corners with 6 Ba.", "The formation energy is relative to bcc Ba, black As (not its usual form), O₂ molecules and orthorhombic S₈.", "No other structure of this formula was found to lie lower.", "The magnetic order is undecided, since the lowest states are too close to rank with confidence.", "The band gap is direct, at the zone-boundary point k = (0.5, 0, −0.5). Both edges of the gap belong to the minority spin. The valence bands are as high at the zone-boundary point k = (0, 0, 0.5), to within 0.01 eV. Here k is in the reciprocal axes of the conventional cell."]}, "run_times": {"relaxation_and_ground_state": ["The learned potential PET-MAD, first guess at the structure, which DFT may not use (42 atoms): 15 s on 4 vCPUs (AMD EPYC).", "r²SCAN single point, 14 runs: from 14 s (42 atoms, 3×3×3 k-mesh, spin-polarised) to 5.2 min (84 atoms, 32 k-points, spin-polarised, light settings) on 16 vCPUs, summing to 20 min.", "r²SCAN relaxation, 2 runs (spin-polarised): 39 s (42 atoms, 80 k-points, 6 steps) and 2.1 min (84 atoms, 12 k-points, 8 steps) on 16 vCPUs (AMD EPYC).", "r²SCAN single point with band energies, 2 runs (42 atoms, 48 k-points, spin-polarised): 84 s (bands at 42 k-points) and 97 s (bands at 84 k-points) on 16 vCPUs (AMD EPYC).", "Together these used 6.9 vCPU-hours."]}}